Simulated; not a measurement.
{"formula": "Ba5Gd8Zn4O21", "space_group": "I4/m", "property": "a calculation that gave no result", "of": {"calculation": "magnetocrystalline anisotropy", "settings": {"functional": "r2SCAN", "self-consistent": true}}, "method": {"name": "magnetocrystalline anisotropy, for the crystal as relaxed in r²SCAN", "program": "dft"}, "notes": ["The remaining notes are on the crystal's structure and ground state.", "The gap in r²SCAN is typically 20 to 30% too narrow, by our tests.", "r²SCAN can choose the wrong magnetic order, or give one to a crystal that really has none."], "caution": "The crystal's structure or ground state is in some doubt; see the notes after the results.", "structure": {"cell": {"a": 13.901, "c": 5.763}, "sites": [["Ba", "2a", 0, 0, 0], ["Ba", "8h", 0.1383, 0.4663, 0], ["Gd", "8h", 0.167, 0.7525, 0], ["Gd", "8h", 0.3566, 0.5886, 0], ["Zn", "8h", 0.041, 0.2525, 0], ["O", "2b", 0, 0, 0.5], ["O", "8h", 0.0342, 0.6268, 0], ["O", "16i", 0.0465, 0.8214, 0.2474], ["O", "16i", 0.1467, 0.2599, 0.2446]], "relaxed_in": "r²SCAN", "starting_structure": "a measured one from the Crystallography Open Database"}, "ground_state": {"method": "r²SCAN", "program": "dft", "energy_above_hull_meV_per_atom": 0, "magnetic_order": "antiferromagnetic", "kind_of_order_is_decided_in_this_method": false}, "notes_on_the_results": {"notes": ["The anisotropy is not settled, since the spins' response to spin–orbit coupling comes out unstable. An unstable response may be the method's fault, or the calculated collinear order may be no minimum.", "The remaining notes are on the crystal's structure and ground state.", "The magnetic order is undecided, since the lowest states are too close to rank with confidence."]}, "run_times": {"this_calculation": ["r²SCAN single point with force-theorem magnetic anisotropy, stopped by an error, 3 runs (38 atoms, 24 k-points, spin-polarised): 3.0 to 6.3 min each on 16 vCPUs (AMD EPYC), summing to 13 min."]}}